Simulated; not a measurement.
{"step": "MoOF4* → MoOF3* + F*", "covered_by": "CH3*, 8 in the cell, or 7.1 a nm²", "face": "Mo(110)", "about": "Part of a network of reactions for the thermal atomic layer deposition of Mo on itself. The slab was cut from the crystal at rev-vdW-DF2's lattice (a = 3.149 Å), and is 6.7 Å thick, with its lowest 50% of atoms held. In rev-vdW-DF2's tests of this slab with Cl, CO and an adatom, a finer k-mesh than the energies' moved an energy of adsorption by up to 0.03 eV (1.5%), a wider cell (where the site was the same) by 0.02 eV (0.8%), and more held layers by 0.02 eV (0.9%), where the percentages are of those energies' mean size. ", "method": "Plane-wave PAW DFT in our DFT code. rev-vdW-DF2 made the structures and vibrations, from starts that learned potentials proposed, and r²SCAN+rVV10, optB88-vdW and RPBE are single points on those structures. optB88-vdW is close kin to rev-vdW-DF2, so their agreement shows little. RPBE has no dispersion, so it binds large fragments too weakly, to the slab and to each other. A star marks what is adsorbed. Energies are electronic, with no zero-point energy unless they say so. PET-MAD ran with D3 dispersion. The slab is Mo64, with its lowest 32 atoms held, in a cell of 1.12 nm² by 22.5 Å, with a dipole correction. Its k-mesh is 2×2 shifted for structures and 3×3 for energies, which are extrapolated from a Gaussian smearing of 0.2 eV. Each energy had a search for lower electronic states. rev-vdW-DF2's also tested for a magnet, and the other methods have spin only where it found one. In a bond or a structure the slab's atoms are marked (s) and the layer's (l), and z is from the slab's highest atom under the layer alone. Atoms count as bonded within 1.22 times the sum of their covalent radii plus 0.1 Å, and hollows of different stacking aren't told apart. Wavenumbers are with the slab held still, so by the reduced mass the stretch of a bond to one of its atoms is too low, by up to about half where that atom is much the lighter. The layer is held still too, so the stretch of a heavy atom's bond to one of its light atoms can be several times too low. The layer's copies are spectators, and whatever the equation names is added to them. Every structure has that same count, which stay whole on the slab but are arranged anew, and its energy is taken against the layer alone, as its own search arranged it, which needn't be the lowest way. What is added can squeeze the spectators into the rest of a small cell, which can cost more than on a wide face at this coverage. Only a metal atom that is added, bare or in a complex, may bond to spectators, and not if one of its ligands is their like. Any other bond to one counts as another species, and so as another step. Whether such a layer would form, or last at a process's temperature, isn't tested here. Each reactant and product is at its lowest found, in a cell of its own with the whole layer. But MoOF4* was sought by landing the free molecule, so a lower form may lie behind a barrier. A path may pass through such a form, and the values still count from the given one.", "the_layer_alone_in_rev-vdW-DF2": {"copies_by_their_bonds": {"C to 2 Mo; H to 1 Mo": 3, "C to 3 Mo": 3, "C to 2 Mo": 2}}, "search": "The learned potential PET-MAD began 18 scans and 40 guesses with the bonds half made, tried tops in 80 further arrangements of the spectators, and refined the lowest. DFT tried 3 of its lowest paths, and a lower one may exist. Moves between sites, of the spectators too, are taken to be faster than the step.", "known_errors": ["Against 15 barriers of small molecules on Ru, Rh, Ir and NiAl, derived from measurements (three are those of functionals that match molecular beams, one of them RPBE), the mean absolute error was 0.41 eV (46% of the mean size) in rev-vdW-DF2, 0.50 (55%) in r²SCAN+rVV10, 0.35 (39%) in optB88-vdW and 0.16 (18%) in RPBE. On average rev-vdW-DF2 put the 7 from the gas 0.56 eV (77%) too low, the 5 splittings on the surface 0.29 eV (31%) too low and the 3 recombinations 0.28 eV (22%) too high. In rev-vdW-DF2, 29 differences between them of over 0.2 eV (0.87 on average) were 58% off, and 86% had the right sign. So rev-vdW-DF2 missed our pass mark (0.2 eV and 25%, with differences under 50% off and 85% right in sign). RPBE met it. Trends between faces are barely tested. No measured case had a halogen, a precursor or a large ligand, or was on Mo or a silicide.", "In all 26 whole reactions that were checked against tabulated enthalpies (of metal halides, carbonyls and RuO₄), all four methods put the way from the gaseous precursor to the film too far uphill, by a mean 1.6 to 1.9 eV a molecule (47% to 57% of the mean size). Their spread doesn't show this error, and how it's shared among the steps is unknown.", "That check is of clean faces. Among spectators only two values were checked, water's binding among O on Ru and CO's barrier to burning among O on Rh (with 0.44 of a layer, against the measured 0.5), and the mean absolute error was 0.18 eV (20% of the mean size) in rev-vdW-DF2, 0.33 (37%) in r²SCAN+rVV10, 0.18 (21%) in optB88-vdW and 0.27 (30%) in RPBE. These are too few for a pass.", "A lower arrangement may exist. A fragment that is no step's reactant has seldom had such a start.", "Of 161 random states and tops on covered faces, a search twice as long from another seed found one lower by over 0.1 eV for 29 (18%), by 1.12 eV at most, and only a higher one for 25. It found one for 1 of the 2 that had none.", "In 14 random cases with no spin in the narrower cells, VASP's r²SCAN+rVV10 gave the saddles' heights over their two ends within 0.008 eV of this program's on average (1.0% of their mean size), and 0.04 eV at worst."], "outcome": "The top is a saddle that was converged on DFT's forces, with a negative curvature along its mode. DFT relaxations from its two sides gave the structures before and after it. Those could stop at 0.05 eV/Å, so either may be a shelf and no true minimum.", "top_above_the_reactants_eV": {"covered": {"rev-vdW-DF2": 0.44, "r²SCAN+rVV10": 0.41, "optB88-vdW": 0.39, "RPBE": 0.43, "range": "0.05 eV, 12% of their mean size (0.05 eV without RPBE)"}, "clean": {"rev-vdW-DF2": 0.18, "r²SCAN+rVV10": 0.09, "optB88-vdW": 0.17, "RPBE": 0.37}}, "top_above_the_free_molecule_eV": {"covered": {"rev-vdW-DF2": -1.38, "r²SCAN+rVV10": -2.08, "optB88-vdW": -1.51, "RPBE": 1.04, "range": "3.12 eV, 208% of their mean size (0.70 eV without RPBE)", "signs": "differ, but only by RPBE's"}, "clean": {"rev-vdW-DF2": -3.43, "r²SCAN+rVV10": -4.1, "optB88-vdW": -3.53, "RPBE": -1.64}}, "rise_of_the_top_from_the_clean_face_eV": {"rev-vdW-DF2": 2.05, "r²SCAN+rVV10": 2.02, "optB88-vdW": 2.03, "RPBE": 2.68, "range": "0.66 eV, 30% of their mean size (0.03 eV without RPBE)", "signs": "agree"}, "rates": {"about": "By transition-state theory, at kT/h over the highest in free energy of the top and the two sides, with no tunnelling, diffusion or count of equivalent paths. Where two fragments meet, a constant is per site, and is to be multiplied by both coverages. The adsorbate's atoms vibrate harmonically on a rigid slab, with imaginary modes and those under 50 cm⁻¹ raised to that, which understates the entropy of what is loosely bound. They leave out the layer's own vibrations and the entropy of its arrangements. The products apart have no energy here, so no rise to them is counted.", "°C": [200, 300, 400], "forward": {"rev-vdW-DF2_zero_point_change_to_the_top_eV": -0.02, "rev-vdW-DF2_prefactor_over_the_top_at_300_°C_per_s": "4.5e+12", "log10_rate_constant_per_s": {"rev-vdW-DF2": [8.2, 9.0, 9.6], "r²SCAN+rVV10": [8.5, 9.2, 9.8], "optB88-vdW": [8.8, 9.5, 10.0], "RPBE": [8.2, 9.0, 9.6], "range": [0.6, 0.5, 0.4], "range_without_RPBE": [0.6, 0.5, 0.4]}}, "from_the_gas": {"about": "Of an ideal gas that is trapped at every collision, and then either leaves or takes this step, on 15 sites a nm². It assumes a free way to where the path begins, which may be a ready hole in the layer, so the real chance may be orders of magnitude lower.", "collisions_per_site_and_s_at_10_Pa": [5900.0, 5400.0, 4900.0], "log10_chance_per_collision_if_the_way_in_is_free": {"rev-vdW-DF2": [0.0, 0.0, 0.0], "r²SCAN+rVV10": [0.0, 0.0, 0.0], "optB88-vdW": [0.0, 0.0, 0.0], "RPBE": [-16.7, -14.6, -13.1], "range": [16.7, 14.6, 13.1], "range_without_RPBE": [0.0, 0.0, 0.0]}}}, "in_rev-vdW-DF2": {"apart": {"MoOF4*": "Mo to 4 Mo; F to 2 Mo; F to 1 Mo (×2); O to 3 Mo"}, "along_the_path": {"before": {"eV_against_the_top_on_the_structures_mesh": -0.11, "parting_Mo1–F4_Å": 2.09, "bonded": "Mo to 3 Mo; F to 2 Mo; F to 1 Mo (×2); O to 2 Mo"}, "top": {"eV_against_the_top_on_the_structures_mesh": 0.0, "parting_Mo1–F4_Å": 2.39, "bonded": "Mo to 3 Mo; F to 2 Mo (×2); F to 1 Mo; O to 2 Mo"}, "after": {"eV_against_the_top_on_the_structures_mesh": -0.52, "parting_Mo1–F4_Å": 3.3, "bonded": "Mo to 4 Mo; F to 2 Mo; F to 1 Mo; F to 3 Mo; O to 3 Mo"}}, "at_the_top": {"bonds_to_the_slab_Å": {"Mo1–Mo(s)": [2.49, 2.63, 2.92], "F2–Mo(s)": [2.25, 2.33], "F3–Mo(s)": [2.27], "F4–Mo(s)": [2.17, 2.53], "O6–Mo(s)": [2.12, 2.12]}, "own_bonds_Å": {"Mo1–F2": 2.17, "Mo1–F3": 1.97, "Mo1–F4": 2.39, "Mo1–F5": 1.91, "Mo1–O6": 1.93}, "bader_charge_e": -2.18, "bader_charges_e": {"Mo1": 1.63, "F2": -0.72, "F3": -0.68, "F4": -0.73, "F5": -0.64, "O6": -1.05}, "work_function_eV": {"the_layer_alone": 3.7, "with_it": 4.46}, "wavenumbers_cm-1": "126i 82 118 150 160 192 199 209 230 240 274 333 352 373 389 528 543 601", "to_the_nearest_spectators_Å": ["F3–H(l) 1.96", "F2–H(l) 2.05", "F4–H(l) 2.11"], "structure_Å": "Mo1 0.00 0.00 1.94; F2 -1.06 -1.89 1.71; F3 0.51 1.90 2.09; F4 2.38 -0.10 1.73; F5 0.58 -0.93 3.50; O6 -1.80 0.57 1.52; Mo(s) 1.31 -0.58 -0.10; Mo(s) 0.41 1.96 -0.18; Mo(s) -1.45 -0.68 -0.15; Mo(s) -0.43 -3.24 -0.08; Mo(s) 4.00 -0.71 -0.11; Mo(s) -2.28 1.95 -0.01; H(l) 0.77 3.80 2.47; H(l) -1.96 -3.62 2.33; H(l) 3.99 -1.42 2.01"}}, "notes": ["In RPBE the reactant lies above the free molecule at this structure, so barriers and rates from that state mean little there."], "doubts": ["The barrier to getting through the layer from the gas has no estimate here, and may be what limits this step.", "Some of these results are doubtful; see the notes after them."], "notes_on_the_results": {"doubts": ["On PET-MAD 55 of 112 starts of MoOF4* on the clean face broke up, so it may split as it lands. Its state is only the lowest that stayed whole."]}, "run_times": ["a search for a fragment's layers with the learned potential PET-MAD (128 atoms): 2,259 s on 16 vCPUs (AMD EPYC).", "anneals by molecular dynamics, and relaxations with a learned potential, and not DFT (96 atoms): 105 s on one shared H100.", "relaxations with a learned potential, and not DFT (96 atoms): 1 s on one shared H100.", "rev-vdW-DF2 relaxation of a slab in our DFT code, 5 runs (96 atoms): 73 to 165 s each on 16 vCPUs (AMD EPYC).", "rev-vdW-DF2 single point on a slab in our DFT code, with a search for lower electronic states, 4 runs (96 to 102 atoms): 28 to 437 s each on 16 vCPUs (AMD EPYC).", "a search for a fragment's poses with the learned potential PET-MAD (70 atoms): 1,180 s on 16 vCPUs (AMD EPYC).", "a search for a step's saddles with the learned potential PET-MAD, 2 runs (70 to 102 atoms): 605 to 1,737 s each on 16 vCPUs (AMD EPYC).", "a search for a fragment's poses among spectators with the learned potential PET-MAD (102 atoms): 957 s on 16 vCPUs (AMD EPYC).", "rev-vdW-DF2 search for a saddle and its ends in our DFT code, with the learned potential PET-MAD choosing the steps (102 atoms): 3,188 s on 16 vCPUs (Intel Xeon).", "r²SCAN+rVV10 single point on a slab in our DFT code, with a search for lower electronic states, 2 runs (96 to 102 atoms): 223 to 354 s each on 16 vCPUs (AMD EPYC).", "optB88-vdW single point on a slab in our DFT code, with a search for lower electronic states, 2 runs (96 to 102 atoms): 142 to 227 s each on 16 vCPUs (Intel Xeon).", "RPBE single point on a slab in our DFT code, with a search for lower electronic states, 2 runs (96 to 102 atoms): 133 to 237 s each on 16 vCPUs (Intel Xeon).", "rev-vdW-DF2 force constants of an adsorbate by finite differences in our DFT code (102 atoms): 1,248 s on 16 vCPUs (Intel Xeon)."]}